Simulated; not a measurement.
{"material": "ZrZn₂ on AlN(10-10)", "family": "contacts to nitride semiconductors", "design": {"semiconductor": "AlN", "face": "(10-10)", "contact": "ZrZn2"}, "name": "ZrZn₂ on AlN(10-10)", "semiconductor": "AlN", "semiconductor_face": "(10-10)", "contact": "ZrZn2", "contact_structure": "relaxed from COD 1540924", "contact_space_group": "Fd-3m", "spin": "none, so any magnetic order is left out", "terminating_element": null, "segregated_element": null, "method": "Periodic cells of alternating semiconductor and contact, each with two interfaces and its own orientation of the contact, which takes the strain. The learned potential PET-MAD chose each cell's endings and arrangement. Our DFT code then relaxed all but the semiconductor's middle in r²SCAN (PAW, 480 eV). A barrier joins r²SCAN's Fermi level to the bulk's HSE06 band edges through the electrostatic potential in that middle, with spin–orbit coupling in the valence edge. It and the interface energy are means of the cell's two interfaces. The interface energy is against the bulk semiconductor and the strained contact, whose strain energy is the learned potential's, at the chemical potentials given, which are in the middle of any range that is left free, and against the pure element for any added atoms. That with no reservoir has each cell at the potentials that favour it least, of those that the two crystals allow. A relaxation has settled once its forces are under 0.12 eV/Å and the next step promises under 0.03 eV, or once they are under 0.35 eV/Å and two steps have gained under 0.03 eV.", "check_against_measurements": {"summary": "This method failed its comparison with measurements on such contacts. Against published electron barriers of 13 contacts on GaN and AlN, it was 1.16 eV off (root mean square), though studies of n-type and p-type layers differ by more than that among themselves. Within one study, the difference between two contacts was 1.00 eV off, which is worse than the 0.42 eV of predicting none. AlGaN₂, BN, most compounds and interface energies are unchecked. That comparison came before the search was made to favour stoichiometric faces, and a rerun of most of its cases was still worse than predicting none. The calculated gaps of GaN and AlN are 3.15 and 5.61 eV, against a measured 3.43 (Liu et al., MRS Proceedings) and 6.02 (Physical Review B 82, 075208, 2010). So these values are this method's, and aren't known to be a real contact's.", "properties": {}}, "notes": ["with one cell, the barrier is that of the arrangement found, and another search could give a different one", "every interface is clean and at 0 K; the search lets the outer 3 to 4 Å of each crystal mix, which for a reactive metal can take up most or all of the contact, as that may be only 11 Å thick", "the search is short and can miss the lowest arrangement, and the barriers have no image lowering or band bending", "the k-mesh is shifted to leave out the zone's centre, so states at a band's very edge aren't sampled; a negative barrier means that the Fermi level lies in the band, and its size is rough", "VASP supplied the band edges' small steps from the k-mesh to the true extrema, and the spin–orbit shift", "in choosing the cells, any more or less N than a stoichiometric face has was priced at whichever end of the semiconductor's range of chemical potentials favours it least"], "electron_barrier_eV": 2.89, "hole_barrier_eV": 2.72, "hse06_band_gap_eV": 5.61, "interface_energy_J_per_m2": 1.6, "interface_energy_with_no_reservoir_J_per_m2": 1.6, "values_are": "means over the cells", "cells_without_a_result": 0, "barrier_standard_error_eV": 0.27, "barrier_standard_error_is": "from the 0.27 eV by which such a contact's cells usually scatter", "chemical_potentials_against_the_elements_eV": {"Al": -1.63, "N": -1.63, "Zr": -0.5, "Zn": -0.25}, "cells": [{"contact_face": "(111)", "contact_strains_percent": [3.6, -4.2], "area_angstrom2": 46.3, "formula": "Al54N54Zn28Zr14", "electron_barrier_eV": 2.89, "hole_barrier_eV": 2.72, "interface_energy_J_per_m2": 1.6, "k_mesh": [6, 4, 1], "largest_force_eV_per_angstrom": 0.077, "relaxation_settled": true, "thickest_mixed_layer_angstrom": 0.0, "contact_atoms": 42, "contact_atoms_over_3.6_angstrom_from_the_semiconductors": 30, "structure_from_the_learned_potential": {"lattice_angstrom": [[0.0, 4.974, 0.0], [-9.318, 0.0, 0.0], [1.525, -2.483, 39.655]], "species": ["Zn", "Zn", "Zn", "Zn", "Zn", "Zn", "Zr", "Zr", "Zn", "Zn", "Zn", "Zr", "N", "Al", "Al", "Al", "N", "N", "Al", "N", "N", "Al", "N", "Al", "N", "Al", "N", "Al", "Al", "N", "N", "N", "N", "Al", "Al", "Al", "Al", "N", "Al", "N", "Al", "N", "Al", "N", "Al", "N", "Al", "N", "Al", "N", "Al", "N", "Al", "N", "Al", "N", "Al", "N", "Al", "N", "Al", "N", "Al", "N", "Al", "N", "Al", "N", "Al", "N", "Al", "N", "Al", "N", "Al", "N", "Al", "N", "Al", "N", "Al", "N", "Al", "N", "Al", "N", "Al", "N", "Al", "N", "Al", "N", "Al", "N", "Al", "N", "Al", "Al", "Al", "N", "N", "N", "N", "Al", "Al", "N", "Al", "N", "Al", "Al", "N", "N", "N", "Al", "N", "N", "Al", "Al", "Al", "N", "Zr", "Zn", "Zn", "Zn", "Zr", "Zr", "Zn", "Zn", "Zn", "Zn", "Zn", "Zn", "Zr", "Zr", "Zn", "Zn", "Zr", "Zr", "Zn", "Zn", "Zn", "Zn", "Zn", "Zn", "Zr", "Zr", "Zn", "Zn", "Zr", "Zr"], "cartesian_positions_angstrom": [[-8.506, 1.601, -15.661], [-8.497, 4.11, -15.651], [-3.882, 1.646, -15.641], [-3.883, 4.076, -15.617], [-1.566, 2.855, -15.613], [-6.197, 0.38, -15.571], [-1.628, 0.351, -14.114], [-6.136, 2.888, -13.512], [-4.507, 0.409, -13.493], [-7.872, 0.398, -13.48], [-3.042, 2.751, -13.143], [-9.273, 2.86, -13.148], [-6.209, 3.075, -11.336], [-6.204, 4.994, -11.253], [-3.107, 4.972, -11.202], [-0.021, 0.056, -11.197], [-3.102, 3.12, -11.13], [-0.007, 3.115, -11.108], [-4.66, 2.501, -10.348], [-4.673, 0.609, -10.328], [-7.75, 0.609, -10.331], [-7.731, 2.503, -10.319], [-1.565, 0.624, -10.305], [-1.582, 2.511, -10.263], [-4.673, 3.082, -8.55], [-4.665, 4.979, -8.513], [-7.749, 3.085, -8.538], [-7.758, 4.981, -8.508], [-1.558, 4.98, -8.491], [-1.557, 3.089, -8.492], [-9.313, 0.6, -7.632], [-3.116, 0.601, -7.628], [-6.212, 0.599, -7.626], [-9.31, 2.5, -7.617], [-3.12, 2.5, -7.617], [-6.207, 2.496, -7.618], [-6.211, 0.012, -5.821], [-6.211, 3.087, -5.836], [-3.108, 0.013, -5.822], [-3.11, 3.088, -5.834], [0.002, 0.014, -5.822], [0.004, 3.089, -5.835], [-7.765, 2.501, -4.931], [-7.765, 0.602, -4.931], [-4.659, 2.501, -4.931], [-4.659, 0.602, -4.931], [-1.553, 2.501, -4.931], [-1.553, 0.602, -4.931], [-4.659, 0.014, -3.138], [-4.659, 3.089, -3.138], [-1.553, 0.014, -3.138], [-1.553, 3.089, -3.138], [-7.765, 0.014, -3.138], [-7.765, 3.089, -3.138], [-6.212, 2.501, -2.242], [-6.212, 0.602, -2.242], [-3.106, 2.501, -2.242], [-3.106, 0.602, -2.242], [0.0, 2.501, -2.242], [0.0, 0.602, -2.242], [-3.106, 0.014, -0.448], [-3.106, 3.089, -0.448], [0.0, 0.014, -0.448], [0.0, 3.089, -0.448], [-6.212, 0.014, -0.448], [-6.212, 3.089, -0.448], [-4.659, 2.501, 0.448], [-4.659, 0.602, 0.448], [-1.553, 2.501, 0.448], [-1.553, 0.602, 0.448], [-7.765, 2.501, 0.448], [-7.765, 0.602, 0.448], [-1.553, 0.014, 2.242], [-1.553, 3.089, 2.242], [-7.765, 0.014, 2.242], [-7.765, 3.089, 2.242], [-4.659, 0.014, 2.242], [-4.659, 3.089, 2.242], [-3.106, 2.501, 3.138], [-3.106, 0.602, 3.138], [0.0, 2.501, 3.138], [0.0, 0.602, 3.138], [-6.212, 2.501, 3.138], [-6.212, 0.602, 3.138], [0.0, 0.014, 4.931], [0.0, 3.089, 4.931], [-6.212, 0.014, 4.931], [-6.212, 3.089, 4.931], [-3.106, 0.014, 4.931], [-3.106, 3.089, 4.931], [-1.55, 2.501, 5.822], [-1.549, 0.603, 5.834], [-7.765, 2.5, 5.821], [-7.766, 0.602, 5.835], [-4.66, 2.501, 5.822], [-4.663, 0.603, 5.835], [-7.77, 4.984, 7.617], [-4.666, 4.988, 7.617], [-1.539, 4.988, 7.618], [-7.765, 3.088, 7.625], [-1.543, 3.089, 7.629], [-4.664, 3.088, 7.631], [-3.103, 0.604, 8.493], [-3.101, 2.495, 8.492], [-6.219, 2.496, 8.506], [-6.228, 0.601, 8.536], [-9.31, 2.494, 8.513], [-9.304, 0.598, 8.549], [-3.076, 4.998, 10.265], [-6.245, 4.993, 10.316], [-3.094, 3.113, 10.306], [-6.228, 3.099, 10.328], [-9.302, 3.097, 10.328], [-9.315, 4.99, 10.348], [-4.652, 0.632, 11.107], [-1.557, 0.635, 11.13], [-4.641, 2.548, 11.194], [-1.55, 2.487, 11.2], [-7.771, 2.512, 11.255], [-7.767, 0.592, 11.336], [-4.717, 0.379, 13.146], [-1.619, 0.287, 13.149], [-6.111, 2.892, 13.478], [-0.164, 2.903, 13.487], [-7.845, 0.406, 13.51], [-3.036, 2.848, 14.11], [-7.78, 2.87, 15.566], [-3.094, 0.375, 15.603], [-0.779, 1.6, 15.616], [-0.777, 4.142, 15.632], [-5.477, 1.632, 15.648], [-5.473, 4.096, 15.656], [-3.133, 2.87, 17.187], [-7.778, 0.386, 17.07], [-9.314, 2.865, 17.715], [-4.682, 0.383, 17.719], [-1.54, 0.383, 18.236], [-6.254, 2.87, 18.258], [-8.549, 1.621, 19.81], [-3.901, 4.115, 19.839], [-1.567, 2.868, 19.825], [-6.226, 0.382, 19.825], [-8.551, 4.116, 19.809], [-3.901, 1.622, 19.839], [-1.598, 0.382, 21.416], [-6.199, 2.87, 21.39], [-7.773, 0.382, 21.932], [-3.141, 2.863, 21.935], [-9.322, 2.867, 22.462], [-4.678, 0.384, 22.576]]}, "structure_relaxed_in_r2scan": {"lattice_angstrom": [[0.0, 4.974, 0.0], [-9.318, 0.0, 0.0], [1.637, -2.494, 39.71]], "species": ["Zn", "Zn", "Zn", "Zn", "Zn", "Zn", "Zr", "Zr", "Zn", "Zn", "Zn", "Zr", "N", "Al", "Al", "Al", "N", "N", "Al", "N", "N", "Al", "N", "Al", "N", "Al", "N", "Al", "Al", "N", "N", "N", "N", "Al", "Al", "Al", "Al", "N", "Al", "N", "Al", "N", "Al", "N", "Al", "N", "Al", "N", "Al", "N", "Al", "N", "Al", "N", "Al", "N", "Al", "N", "Al", "N", "Al", "N", "Al", "N", "Al", "N", "Al", "N", "Al", "N", "Al", "N", "Al", "N", "Al", "N", "Al", "N", "Al", "N", "Al", "N", "Al", "N", "Al", "N", "Al", "N", "Al", "N", "Al", "N", "Al", "N", "Al", "N", "Al", "Al", "Al", "N", "N", "N", "N", "Al", "Al", "N", "Al", "N", "Al", "Al", "N", "N", "N", "Al", "N", "N", "Al", "Al", "Al", "N", "Zr", "Zn", "Zn", "Zn", "Zr", "Zr", "Zn", "Zn", "Zn", "Zn", "Zn", "Zn", "Zr", "Zr", "Zn", "Zn", "Zr", "Zr", "Zn", "Zn", "Zn", "Zn", "Zn", "Zn", "Zr", "Zr", "Zn", "Zn", "Zr", "Zr"], "cartesian_positions_angstrom": [[-8.556, 1.62, -15.699], [-8.56, 4.138, -15.69], [-3.941, 1.671, -15.659], [-3.936, 4.104, -15.642], [-1.627, 2.881, -15.627], [-6.252, 0.401, -15.583], [-1.665, 0.381, -14.141], [-6.19, 2.911, -13.49], [-4.498, 0.42, -13.512], [-7.944, 0.41, -13.503], [-3.113, 2.801, -13.167], [-9.249, 2.872, -13.171], [-6.198, 3.089, -11.316], [-6.197, 4.999, -11.25], [-3.09, 4.987, -11.228], [-0.019, 0.062, -11.197], [-3.089, 3.125, -11.133], [0.006, 3.123, -11.108], [-4.645, 2.506, -10.36], [-4.663, 0.614, -10.323], [-7.738, 0.612, -10.315], [-7.726, 2.504, -10.331], [-1.559, 0.629, -10.282], [-1.57, 2.512, -10.287], [-4.668, 3.087, -8.539], [-4.658, 4.985, -8.529], [-7.745, 3.086, -8.529], [-7.753, 4.983, -8.519], [-1.554, 4.985, -8.502], [-1.55, 3.093, -8.49], [-9.306, 0.601, -7.623], [-3.112, 0.603, -7.62], [-6.206, 0.6, -7.621], [-9.306, 2.502, -7.626], [-3.113, 2.503, -7.627], [-6.203, 2.498, -7.625], [-6.21, 0.013, -5.83], [-6.211, 3.088, -5.828], [-3.108, 0.014, -5.829], [-3.109, 3.089, -5.827], [0.002, 0.014, -5.829], [0.004, 3.088, -5.828], [-7.765, 2.501, -4.931], [-7.765, 0.602, -4.931], [-4.659, 2.501, -4.931], [-4.659, 0.602, -4.931], [-1.553, 2.501, -4.931], [-1.553, 0.602, -4.931], [-4.659, 0.014, -3.138], [-4.659, 3.089, -3.138], [-1.553, 0.014, -3.138], [-1.553, 3.089, -3.138], [-7.765, 0.014, -3.138], [-7.765, 3.089, -3.138], [-6.212, 2.501, -2.242], [-6.212, 0.602, -2.242], [-3.106, 2.501, -2.242], [-3.106, 0.602, -2.242], [0.0, 2.501, -2.242], [0.0, 0.602, -2.242], [-3.106, 0.014, -0.448], [-3.106, 3.089, -0.448], [0.0, 0.014, -0.448], [0.0, 3.089, -0.448], [-6.212, 0.014, -0.448], [-6.212, 3.089, -0.448], [-4.659, 2.501, 0.448], [-4.659, 0.602, 0.448], [-1.553, 2.501, 0.448], [-1.553, 0.602, 0.448], [-7.765, 2.501, 0.448], [-7.765, 0.602, 0.448], [-1.553, 0.014, 2.242], [-1.553, 3.089, 2.242], [-7.765, 0.014, 2.242], [-7.765, 3.089, 2.242], [-4.659, 0.014, 2.242], [-4.659, 3.089, 2.242], [-3.106, 2.501, 3.138], [-3.106, 0.602, 3.138], [0.0, 2.501, 3.138], [0.0, 0.602, 3.138], [-6.212, 2.501, 3.138], [-6.212, 0.602, 3.138], [0.0, 0.014, 4.931], [0.0, 3.089, 4.931], [-6.212, 0.014, 4.931], [-6.212, 3.089, 4.931], [-3.106, 0.014, 4.931], [-3.106, 3.089, 4.931], [-1.551, 2.5, 5.828], [-1.55, 0.602, 5.827], [-7.766, 2.5, 5.829], [-7.766, 0.601, 5.828], [-4.661, 2.5, 5.829], [-4.663, 0.602, 5.827], [-7.776, 4.984, 7.624], [-4.672, 4.988, 7.626], [-1.548, 4.989, 7.626], [-7.773, 3.087, 7.62], [-1.549, 3.089, 7.619], [-4.672, 3.087, 7.622], [-3.111, 0.606, 8.488], [-3.108, 2.498, 8.501], [-6.226, 2.496, 8.517], [-6.234, 0.599, 8.527], [-9.32, 2.497, 8.527], [-9.311, 0.6, 8.538], [-3.093, 4.998, 10.286], [-6.256, 4.99, 10.328], [-3.104, 3.115, 10.281], [-6.242, 3.098, 10.313], [-9.317, 3.1, 10.322], [-9.336, 4.992, 10.358], [-4.67, 0.636, 11.106], [-1.574, 0.637, 11.131], [-4.644, 2.548, 11.196], [-1.573, 2.498, 11.226], [-7.783, 2.51, 11.249], [-7.784, 0.601, 11.314], [-4.745, 0.382, 13.167], [-1.562, 0.312, 13.164], [-6.053, 2.894, 13.498], [-0.182, 2.904, 13.51], [-7.803, 0.421, 13.489], [-3.016, 2.864, 14.136], [-7.754, 2.882, 15.579], [-3.061, 0.39, 15.624], [-0.752, 1.612, 15.637], [-0.747, 4.154, 15.655], [-5.448, 1.646, 15.683], [-5.452, 4.103, 15.692], [-3.099, 2.887, 17.186], [-7.734, 0.398, 17.065], [-9.284, 2.88, 17.74], [-4.65, 0.395, 17.747], [-1.494, 0.394, 18.257], [-6.275, 2.878, 18.297], [-8.533, 1.633, 19.854], [-3.85, 4.125, 19.851], [-1.53, 2.881, 19.852], [-6.19, 0.391, 19.851], [-8.53, 4.125, 19.853], [-3.846, 1.633, 19.85], [-1.565, 0.393, 21.446], [-6.102, 2.876, 21.406], [-7.726, 0.393, 21.956], [-3.092, 2.879, 21.964], [-9.277, 2.885, 22.518], [-4.638, 0.396, 22.64]]}}], "run_times": ["structure search with the learned potential PET-MAD (150 atoms): 817 s on 16 vCPUs (AMD EPYC).", "r²SCAN relaxation in our DFT code (150 atoms): 243 s on 16 vCPUs (AMD EPYC).", "r²SCAN single point in our DFT code (150 atoms): 565 s on 16 vCPUs (AMD EPYC)."]}